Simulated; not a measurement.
{"formula": "AgPtTe4", "space_group": "P2/m", "property": "orbital make-up of the electronic states", "method": {"name": "r²SCAN+rVV10, with Löwdin's projections of the states", "program": "our DFT code", "known_error": "In our tests on 61 crystals, our DFT code and VASP agreed within 0.05 eV on a centre and 1 point on a share nine times in ten, but another choice of orbitals often changes a share by 10 to 60% of itself, and typically moves a centre by 0.1 eV, or by 0.3 for an early metal's d and 0.7 for a metal's p."}, "notes": ["Our DFT code projects the states on free atoms' orbitals, made orthogonal by Löwdin's method, and our own script averages over energy, so counts and shares are approximate.", "A shell's centre is the mean energy of the middle 80% of its filled states, over all its element's atoms, and its marks are the means around their 10% and 90% points. Its count includes its share of the bonds, so a formally empty shell has one too.", "Energies are from the Fermi level, and states are counted down to −12 eV, or −17 for Te 5s and Te 5p. A shell may have gaps between its marks, so its centre is a mean and needn't be a level. Weight in a distant band can pull a mark far out, and the centre too.", "Densities of states are of both spins, and are converged to about 5%, except beside narrow peaks and in dips. Those at the Fermi level are averaged over about 0.1 eV, so beside a steep edge they take in its tail.", "The rest of the states lies in shells that aren't named, such as most elements' outer s, or in no orbital, as between the atoms. Most metals' empty p shells aren't projected on, so their neighbours' counts and shares take in part of that weight.", "These states are calculated without spin–orbit coupling, which would split Pt 5d and Te 5p."], "structure": {"cell": {"a": 5.151, "b": 4.091, "c": 7.375, "beta": 88.16}, "sites": [["Ag", "1a", 0, 0, 0], ["Pt", "1f", 0, 0.5, 0.5], ["Te", "2m", 0.2813, 0, 0.6347], ["Te", "2n", 0.2642, 0.5, 0.1792]], "relaxed_in": "r²SCAN+rVV10", "starting_structure": "a calculated one, made by putting other elements into a structure from the Materials Project or the Crystallography Open Database and relaxing it with the learned potential PET-OMat"}, "values": {"filled_shells": {"Ag 4d": {"electrons_per_atom": 9.8, "centre_eV": -4.94, "lower_mark_eV": -5.8, "upper_mark_eV": -3.7}, "Pt 5d": {"electrons_per_atom": 8.9, "centre_eV": -4.13, "lower_mark_eV": -5.8, "upper_mark_eV": -2.3}, "Te 5s": {"electrons_per_atom": 1.9, "centre_eV": -11.67, "lower_mark_eV": -13.3, "upper_mark_eV": -6.7}, "Te 5p": {"electrons_per_atom": 4.2, "centre_eV": -3.46, "lower_mark_eV": -6.2, "upper_mark_eV": -0.8}}, "states_at_the_fermi_level_per_eV_per_atom": 0.41, "mean_states_per_eV_per_atom_in_ranges_from_the_fermi_level": {"−1.5 to 0 eV": 0.46, "−0.3 to 0 eV": 0.45, "0 to 0.3 eV": 0.41, "0 to 1.5 eV": 0.48}, "shares_at_the_fermi_level_percent": {"Te 5p": 76, "Pt 5d": 9, "Ag 4d": 7, "Te 5s": 3, "the rest": 6}, "states_at_the_fermi_level_per_eV_per_atom_of_its_element": {"Ag 4d": 0.16, "Pt 5d": 0.23, "Te 5s": 0.019, "Te 5p": 0.47}}, "ground_state": {"method": "r²SCAN+rVV10", "program": "our DFT code", "energy_above_hull_meV_per_atom": 30, "magnetic_order": "none"}, "notes_on_the_results": {"notes": ["Within 1.5 eV of the Fermi level the density of states, per eV and atom and averaged over about 0.1 eV, is highest (0.65) at the lower end of that range. Within 1.5 eV of the Fermi level it is lowest (0.35) at −0.65 eV."]}, "run_times": {"this_property": ["Our DFT code, r²SCAN+rVV10 single point with density of states (6 atoms, 315 k-points, 1,872-point k-mesh for the density of states): 26 s on 16 vCPUs (AMD EPYC)."]}}